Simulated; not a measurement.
{"formula": "CaBe2P2", "space_group": "P-3m1", "property": "Seebeck coefficient against doping and temperature", "of": {"carriers": "holes"}, "method": {"name": "Boltzmann equation at a constant relaxation time, on r²SCAN's bands with spin–orbit coupling", "program": "The DFT code and BoltzTraP2 26.3.1", "known_error": "In our tests on 18 doped crystals with gaps under 1 eV in r²SCAN, it missed 76 measured coefficients by 24 μV/K in the median, and nine in ten by under 100."}, "notes": ["BoltzTraP2 interpolated the bands from 456 k-points that symmetry leaves distinct, and misses further points near the edges by about 1 meV.", "Each mass is that of one parabolic band with as many holes and the same conductivity or Seebeck coefficient. Those are of the holes alone, and count the undoped crystal's own among them.", "The values without an axis are for grains of all orientations side by side.", "While one sign of carrier conducts, the coefficient depends on how the relaxation time changes with energy, and not on its length. The second set of values has scattering in proportion to the density of states, which in doped crystals missed measurements by more, nearly always falling short, and sometimes had the wrong sign.", "The highest power factor is sought among the dopings of 10¹⁷ to 10²¹ per cm³ that give the coefficient the carriers' own sign, and leave the Fermi level within 0.5 eV of the gap.", "Doping only moves the Fermi level in the static crystal's bands, which is crude at 10²¹ per cm³. Phonon drag and polarons are left out, and whether the crystal can be so doped or so heated isn't calculated."], "caution": "Some of these results are doubtful; see the notes after them.", "structure": {"cell": {"a": 3.742, "c": 6.604}, "sites": [["Ca", "1a", 0, 0, 0], ["Be", "2d", "1/3", "2/3", 0.3777], ["P", "2d", "1/3", "2/3", 0.7158]], "relaxed_in": "r²SCAN", "starting_structure": "a calculated one from the Materials Project"}, "values": {"net_doping_per_cm3": [1e+18, 1e+19, 1e+20, 1e+21], "seebeck_coefficient_microvolt_per_K": {"300 K": [432, 245, 93, 26], "600 K": [535, 340, 160, 53], "900 K": [480, 395, 209, 79]}, "seebeck_coefficient_with_scattering_by_density_of_states_microvolt_per_K": {"300 K": [339, 168, 57, -1], "600 K": [460, 268, 106, 5], "900 K": [494, 325, 145, 16]}, "seebeck_coefficient_by_axis_microvolt_per_K": {"a": {"300 K": [433, 246, 93, 24], "600 K": [536, 340, 160, 50], "900 K": [458, 395, 208, 76]}, "c": {"300 K": [428, 241, 91, 36], "600 K": [533, 337, 159, 65], "900 K": [574, 398, 213, 90]}}, "conductivity_over_relaxation_time_1e18_per_ohm_m_s": {"300 K": [0.071, 0.7, 6.9, 50], "600 K": [0.068, 0.68, 6.6, 49], "900 K": [0.076, 0.64, 6.2, 47]}, "conductivity_over_relaxation_time_by_axis_1e18_per_ohm_m_s": {"a": {"300 K": [0.084, 0.84, 8.3, 58], "600 K": [0.082, 0.82, 8.0, 57], "900 K": [0.092, 0.77, 7.5, 55]}, "c": {"300 K": [0.044, 0.43, 4.1, 32], "600 K": [0.041, 0.41, 3.9, 32], "900 K": [0.042, 0.38, 3.7, 31]}}, "undoped_seebeck_coefficient_microvolt_per_K": {"600 K": -7, "900 K": -25}, "undoped_seebeck_coefficient_with_scattering_by_density_of_states_microvolt_per_K": {"600 K": 667, "900 K": 418}, "undoped_seebeck_coefficient_by_axis_microvolt_per_K": {"a": {"600 K": -109, "900 K": -100}, "c": {"600 K": 758, "900 K": 543}}, "undoped_conductivity_over_relaxation_time_1e18_per_ohm_m_s": {"600 K": 0.00089, "900 K": 0.039}, "undoped_conductivity_over_relaxation_time_by_axis_1e18_per_ohm_m_s": {"a": {"600 K": 0.0012, "900 K": 0.051}, "c": {"600 K": 0.00032, "900 K": 0.014}}, "undoped_carriers_of_each_sign_per_cm3": {"600 K": 6900000000000000.0, "900 K": 3.2e+17}, "fermi_level_below_the_valence_band_top_eV": {"300 K": [-0.05, 0.01, 0.13, 0.44], "600 K": [-0.18, -0.05, 0.1, 0.43], "900 K": [-0.32, -0.14, 0.06, 0.41]}, "conductivity_mass_in_electron_masses": {"300 K": [0.4, 0.4, 0.41, 0.57], "600 K": [0.41, 0.41, 0.43, 0.58], "900 K": [0.44, 0.44, 0.45, 0.6]}, "seebeck_mass_in_electron_masses": {"300 K": [0.62, 0.65, 0.71, 0.88], "600 K": [0.69, 0.7, 0.72, 0.9], "900 K": [0.73, 0.73, 0.75, 0.92]}, "highest_power_factor_over_relaxation_time_1e10_W_per_m_K2_s": {"300 K": 6.2, "600 K": 17, "900 K": 31}, "doping_at_that_power_factor_per_cm3": {"300 K": 6e+19, "600 K": 1e+20, "900 K": 3e+20}, "seebeck_coefficient_at_that_power_factor_microvolt_per_K": {"300 K": 118, "600 K": 134, "900 K": 131}, "gap_of_these_bands_eV": 0.98}, "ground_state": {"method": "r²SCAN", "program": "dft", "energy_above_hull_meV_per_atom": 0, "magnetic_order": "none"}, "notes_on_the_results": {"notes": ["The undoped crystal's own electrons and holes change the coefficient by 10 μV/K or more up to 10¹⁸ per cm³ at 900 K, and the second set's often at heavier doping and lower temperature too. Those values hang on the gap, and on giving electrons and holes the same relaxation time. r²SCAN usually makes a gap too narrow. HSE06 gives these bands a gap of 1.36 eV.", "The bands have a gap of 0.98 eV, against a gap of 1.00 eV without spin–orbit coupling.", "Within 0.3 eV of their top, the valence bands have maxima at Γ (one valley) and at Γ (one valley, 0.04 eV lower).", "The undoped values hang on the gap, and the coefficient above all on the assumption that electrons and holes have the same relaxation time. At 600 and 900 K the two sets disagree even in its sign, so the bands alone don't settle it. At 600 K they hold only for a perfect crystal, since a real one's defects can outnumber so few carriers. At 600 K the coefficient can be tens of μV/K off, since the sums count no state over 18 kT from the Fermi level. At 300 K the gap is too wide for the sums to give them.", "The remaining notes are on the crystal's structure and ground state.", "At its size, the gap in r²SCAN is typically 20 to 40% too narrow, by our tests, and can be under half the real one."]}, "run_times": {"this_property": ["r²SCAN+SOC single point with band energies (5 atoms, 144 k-points, bands at 69 k-points): 19 s on 4 vCPUs (Intel Xeon).", "r²SCAN+SOC single point with band energies, 2 runs (5 atoms, 144 k-points): 10 s (bands at 172 k-points) and 12 s (bands at 255 k-points) on 16 vCPUs (Intel Xeon).", "BoltzTraP2, band interpolation and Boltzmann transport (5 atoms, 5 bands, 456 irreducible k-points): 10 s on 4 vCPUs (AMD EPYC).", "BoltzTraP2, band interpolation and search for valleys (5 atoms, 5 bands, 456 irreducible k-points): 7 s on 4 vCPUs (AMD EPYC).", "Together these used 8.3 vCPU-minutes."]}}